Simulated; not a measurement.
{"formula": "LiLa2MnSe5", "space_group": "Cmc2_1", "property": "altermagnetism and spin splitting", "method": {"name": "r²SCAN", "program": "dft", "known_error": "Its classing of a given order agreed with a second analysis for all 137 antiferromagnets in our tests, so it is as sure as the calculated order and structure."}, "notes": ["The remaining notes are on the crystal's structure and ground state.", "r²SCAN can choose the wrong magnetic order, or give one to a crystal that really has none."], "caution": "The crystal's structure or ground state is in some doubt; see the notes after the results.", "values": {"is_altermagnet": false, "largest_spin_moment_within_a_sphere_μB": 3.72, "best_other_order_less_best_altermagnet_meV_per_magnetic_atom": -33}, "structure": {"cell": {"a": 4.198, "b": 17.971, "c": 11.351}, "sites": [["Li", "4a", 0, 0.2202, 0], ["La", "4a", 0, 0.1099, 0.3056], ["La", "4a", 0, 0.126, 0.686], ["Mn", "4a", 0, 0.4069, 0.4828], ["Se", "4a", 0, 0.0317, 0.0544], ["Se", "4a", 0, 0.2967, 0.3423], ["Se", "4a", 0, 0.3139, 0.6485], ["Se", "4a", 0, 0.3574, 0.9967], ["Se", "4a", 0, 0.4806, 0.2959]], "relaxed_in": "r²SCAN", "starting_structure": "a calculated one from the Alexandria database"}, "ground_state": {"method": "r²SCAN", "program": "dft", "energy_above_hull_meV_per_atom": 4, "magnetic_order": "antiferromagnetic"}, "notes_on_the_results": {"notes": ["In the calculated order, spins are opposed in all of the Mn–Mn pairs at 4.20 Å. The real crystal's pattern can be another.", "It isn't an altermagnet, since a translation takes one spin's atoms to the other's, which makes the two spins' bands the same at every k-point. Of the orders that were searched, the best altermagnet lies 33 meV per Mn higher. That compares the best order of each sort on the structure and k-points of the search's rougher runs, and so leaves out what each gains by relaxing.", "The remaining notes are on the crystal's structure and ground state.", "Calculated moments can open a gap as narrow as this crystal's in one that is really a metal, as r²SCAN's do in TaSe₂, though a real gap may also be wider."]}}